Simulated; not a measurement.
{"material": "amorphous Zr₅₅Ti₃₈Hf₇", "family": "amorphous metals", "design": {"base": "Zr", "second": "Ti", "second_percent": 38, "third": "Hf", "third_percent": 7, "fourth": null, "fourth_percent": 0}, "nominal_atomic_percent": {"Hf": 7.0, "Ti": 38.0, "Zr": 55.0}, "method": "One cell of this glass, which learned potentials quenched from the melt and DFT then relaxed. One cell's values scatter about the glass's. So fast a quench leaves more disorder than a real glass has, and the composition may really crystallise or unmix. VASP then calculated the cells in r²SCAN at one k-point, without spin. A cell counts as relaxed if no force is over 0.15 eV/Å. For the moduli, our DFT code relaxed the atoms of this cell further, to a tolerance of 0.01 eV/Å, in r²SCAN at one k-point, at VASP's volume and with spin treated as in VASP. Atoms moved by up to 0.68 Å, so the moduli are of a slightly different structure from the other values'. Our DFT code then relaxed the atoms again under each of six strains, at ±1%. A cell gives no moduli if an atom then moves by over 0.15 Å. One k-point is coarse for a metal, so a finer mesh could move the moduli either way. The moduli are Voigt's averages, an upper bound. Neighbours are counted within the mean of their solid-angle shells, and their means are over the atoms. The mean bond length averages each kind of bond's median. The formation energy is from the elements' crystals and molecules, whose runs had their own cutoff and k-meshes, with no correction.", "check_against_measurements": {"summary": "Against measurements on amorphous metals, this method's mean error, and its root-mean-square error in a change, were: density 3% high and 9% (31 cases); Young's modulus 9% low and 17% (58 cases, and 2 with no value). Over amorphous materials of all sorts, they were 1% high and 2% for 50 bond lengths, and 1% high and 13% for 53 coordination numbers. No formation energy or thermal conductivity was compared. Magnetisations were compared almost only for alloys rich in Fe, Co and Ni. The spins start parallel, so a dilute alloy can keep a moment here and really be no ferromagnet, as Co₄₅Y₅₅ did, with 0.12 T. Moduli for which DFT relaxed the atoms under strain, as here, weren't compared with measurements. In those that were, a learned potential proposed how the atoms shift, which relaxes them less fully, and so gives stiffer values. So this record's method is probably further below measured moduli, on average, than that comparison shows.", "properties": {"density": {"bar": "missed, with an error in a change of 9%, against a bar of 5.5% and 80% for predicting no change", "least_change_taken_as_resolved": "10%"}, "Young's modulus": {"bar": "unchecked", "least_change_taken_as_resolved": "22%"}}}, "atoms_in_the_cell": {"Hf": 7, "Ti": 38, "Zr": 55}, "density_g_per_cm3": 6.401, "youngs_modulus_gpa": 57.441, "mean_coordination": 12.02, "mean_bond_length_angstrom": 3.088, "formation_energy_ev_per_atom": 0.139, "bulk_modulus_gpa": 95.917, "shear_modulus_gpa": 20.512, "failures": [], "structure_from_the_learned_potential": {"cubic_cell_side_angstrom": 12.794, "positions_angstrom": {"Hf": [[12.047, 2.607, 11.466], [11.867, 5.998, 6.654], [0.793, 6.121, 3.587], [1.147, 8.481, 1.403], [5.998, 7.973, 4.524], [9.155, 6.887, 12.536], [9.269, 6.398, 2.66]], "Ti": [[4.372, 11.201, 9.517], [10.19, 8.493, 7.251], [11.803, 6.676, 1.161], [9.359, 5.748, 8.172], [2.411, 0.45, 3.839], [8.625, 3.507, 2.884], [9.508, 3.93, 10.524], [6.954, 4.352, 7.937], [6.098, 9.751, 11.644], [11.783, 4.245, 8.999], [3.192, 3.169, 1.963], [2.249, 10.964, 5.681], [1.997, 1.667, 6.226], [6.345, 6.23, 2.15], [4.677, 0.699, 2.643], [3.336, 6.762, 11.253], [7.524, 8.7, 1.144], [12.368, 8.21, 8.891], [8.03, 9.845, 3.384], [7.451, 5.812, 10.167], [0.993, 7.971, 11.198], [10.599, 4.52, 0.388], [7.359, 1.218, 2.439], [0.311, 3.947, 1.159], [7.134, 7.152, 7.378], [1.048, 2.847, 3.81], [4.795, 4.832, 0.13], [10.829, 6.457, 10.305], [5.796, 3.532, 2.565], [8.805, 7.63, 5.17], [12.541, 10.189, 7.05], [0.166, 5.435, 11.672], [10.85, 2.081, 1.56], [6.09, 7.066, 12.223], [11.353, 7.829, 4.446], [3.939, 2.624, 4.58], [0.618, 10.564, 10.37], [1.219, 0.534, 10.933]], "Zr": [[9.521, 12.465, 7.084], [8.685, 1.567, 12.635], [8.576, 8.37, 10.025], [2.472, 6.027, 1.026], [4.053, 1.356, 9.721], [7.581, 4.35, 0.215], [6.994, 2.291, 5.321], [11.275, 9.034, 11.843], [2.443, 3.454, 11.767], [6.725, 0.716, 8.013], [1.893, 12.209, 8.255], [7.292, 10.734, 9.166], [9.924, 1.448, 4.478], [10.616, 9.237, 1.997], [2.388, 9.009, 8.769], [5.226, 2.08, 0.1], [10.288, 10.657, 4.877], [7.399, 12.298, 4.829], [4.217, 6.504, 6.939], [4.436, 3.151, 7.272], [6.352, 12.681, 11.244], [1.6, 5.973, 8.952], [10.634, 10.756, 9.26], [1.857, 4.555, 6.137], [11.317, 4.197, 3.506], [9.155, 0.642, 9.98], [4.649, 8.498, 1.555], [9.629, 12.146, 2.061], [12.395, 0.222, 3.045], [11.943, 0.846, 8.874], [0.408, 11.073, 0.537], [11.267, 12.562, 12.099], [2.972, 8.482, 4.06], [6.264, 11.443, 1.321], [4.928, 10.829, 4.064], [9.351, 2.627, 7.755], [4.611, 4.807, 9.806], [1.253, 7.82, 6.264], [2.771, 10.946, 2.168], [3.123, 9.583, 11.88], [3.591, 12.421, 12.41], [6.436, 5.131, 5.169], [6.831, 2.795, 10.355], [0.282, 10.085, 3.905], [12.049, 2.902, 6.333], [8.707, 10.826, 12.172], [12.511, 12.693, 5.939], [9.345, 4.699, 5.491], [4.417, 0.122, 6.301], [1.479, 2.824, 8.908], [5.327, 8.152, 9.383], [4.611, 9.762, 6.852], [7.681, 9.845, 6.411], [3.842, 5.563, 3.751], [1.356, 1.201, 0.927]]}}, "structure_relaxed_by_dft": {"cubic_cell_side_angstrom": 12.801, "positions_angstrom": {"Hf": [[12.087, 2.753, 11.517], [11.769, 6.102, 6.765], [0.927, 6.138, 3.459], [1.276, 8.457, 1.17], [6.22, 8.1, 4.357], [8.929, 7.016, 12.604], [9.125, 6.415, 2.668]], "Ti": [[4.366, 11.225, 9.336], [10.147, 8.568, 7.375], [11.796, 6.802, 1.252], [9.302, 5.713, 8.381], [2.426, 0.327, 3.87], [8.666, 3.513, 2.928], [9.448, 3.763, 10.589], [6.813, 4.661, 7.815], [6.343, 9.524, 11.822], [11.596, 4.156, 8.969], [3.298, 3.026, 1.791], [2.201, 10.919, 5.732], [1.963, 1.76, 6.184], [6.194, 6.072, 2.15], [4.731, 0.631, 2.628], [3.433, 6.891, 11.078], [7.454, 8.648, 1.507], [12.228, 8.021, 8.954], [8.164, 10.209, 3.465], [7.102, 5.872, 10.235], [0.96, 7.977, 11.13], [10.57, 4.682, 0.396], [7.495, 1.035, 2.531], [0.366, 3.944, 1.205], [7.273, 7.305, 7.31], [1.179, 2.991, 3.818], [4.89, 4.628, 12.785], [10.805, 6.256, 10.598], [5.899, 3.334, 2.506], [8.936, 7.923, 5.069], [12.718, 10.198, 7.204], [0.347, 5.531, 11.832], [10.85, 2.168, 1.555], [6.012, 7.002, 12.406], [11.434, 7.705, 4.352], [3.939, 2.482, 4.468], [0.758, 10.585, 10.418], [1.025, 0.535, 10.9]], "Zr": [[9.564, 12.467, 7.113], [8.616, 1.478, 12.676], [8.66, 8.272, 9.948], [2.685, 6.013, 0.862], [4.008, 1.369, 9.701], [7.666, 4.275, 0.201], [6.923, 2.339, 5.202], [11.18, 8.962, 11.83], [2.4, 3.329, 11.784], [6.567, 0.554, 8.019], [1.897, 12.264, 8.312], [7.7, 10.789, 9.349], [9.978, 1.467, 4.503], [10.546, 9.235, 2.068], [2.36, 8.939, 8.716], [5.404, 1.892, 0.016], [10.536, 10.597, 4.996], [7.346, 12.371, 4.973], [4.3, 6.5, 7.189], [4.475, 3.158, 7.214], [6.211, 12.452, 11.085], [1.423, 5.842, 9.03], [10.895, 10.883, 9.327], [1.936, 4.671, 6.113], [11.373, 4.315, 3.541], [9.076, 0.776, 9.889], [4.597, 8.472, 1.598], [9.925, 12.203, 2.12], [12.535, 0.351, 3.16], [11.852, 1.026, 8.819], [0.252, 11.088, 0.539], [11.174, 12.644, 12.027], [3.173, 8.218, 4.287], [6.12, 11.401, 1.282], [4.807, 10.765, 4.076], [9.084, 2.62, 7.555], [4.347, 4.652, 9.79], [1.136, 7.855, 6.213], [2.781, 10.924, 2.033], [3.287, 9.643, 11.805], [3.461, 12.504, 12.261], [6.237, 5.217, 5.174], [6.842, 2.9, 10.166], [0.403, 9.961, 3.712], [12.049, 3.081, 6.313], [8.683, 10.892, 12.452], [12.544, 12.752, 6.03], [9.248, 4.98, 5.561], [4.306, 0.115, 6.278], [1.455, 2.767, 8.841], [5.47, 8.348, 9.353], [4.631, 9.713, 6.813], [7.711, 9.974, 6.467], [3.753, 5.277, 3.604], [1.212, 1.158, 0.866]]}}, "run_times": ["tight r²SCAN relaxation in our DFT code, 5 runs (100 atoms): 40 to 437 s each on 16 vCPUs (AMD EPYC, Intel Xeon).", "r²SCAN relaxations in our DFT code at a strain of each sign, 20 runs (100 atoms): 72 to 294 s each on 16 vCPUs (AMD EPYC, Intel Xeon)."]}